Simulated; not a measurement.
{"formula": "BaGa(BO3)F2", "space_group": "P6_3/m", "property": "refractive index and optical absorption", "method": {"name": "r²SCAN by independent particles, moved to HSE06's gap, without excitons, local fields, phonons or spin–orbit coupling", "program": "dft", "known_error": "In our tests on 54 crystals with direct gaps over 1.2 eV, it missed the refractive index measured below the gap by 3% on average, while Abbe numbers were about a quarter too high, and absorption near the edge was often only half the measured."}, "notes": ["The onsets share the error of HSE06's gap. In our tests on 19 crystals other than halides to which it gave over 6 eV, HSE06 missed the measured gap, mostly an edge of absorption, by 0.65 eV on average, and was usually too narrow.", "The remaining notes are on the crystal's structure and ground state.", "The gap in r²SCAN is typically 20 to 30% too narrow, by our tests."], "structure": {"cell": {"a": 4.894, "c": 9.577}, "sites": [["Ba", "2b", 0, 0, 0], ["Ga", "2c", "1/3", "2/3", 0.25], ["B", "2d", "2/3", "1/3", 0.25], ["O", "6h", 0.3753, 0.0651, 0.25], ["F", "4f", "1/3", "2/3", 0.0457]], "relaxed_in": "r²SCAN", "starting_structure": "a measured one from the Crystallography Open Database"}, "values": {"refractive_index_at_long_wavelengths": 1.65, "electronic_permittivity": 2.73, "refractive_index_at_589_nm": 1.67, "refractive_index_at_589_nm_by_polarisation": {"across c": 1.68, "along c": 1.64}, "birefringence_at_long_wavelengths": 0.044, "birefringence_at_589_nm": 0.046, "abbe_number": 76, "onset_of_direct_absorption_at_1_per_μm_eV": 7.71, "onset_above_band_gap_eV": 0.49, "onset_of_direct_absorption_at_10_per_μm_eV": 8.42, "direct_absorption_at_589_nm_per_μm": 0, "efficiency_of_an_ideal_solar_cell_0.5_μm_thick_by_direct_absorption_percent": 0.0}, "ground_state": {"method": "r²SCAN", "program": "dft", "energy_above_hull_meV_per_atom": 0, "magnetic_order": "none"}, "notes_on_the_results": {"notes": ["Every transition is moved up by 1.19 eV, which makes the least direct gap 7.60 eV, as in HSE06. The band gap in HSE06 is 7.22 eV, and without phonons nothing is absorbed between the two.", "The transition across r²SCAN's least direct gap, at Γ, is forbidden or nearly so: its Kane energy 2|p|²/m is under 0.01 eV. The first transition at that point whose mean Kane energy is 1 eV or more lies 0.10 eV higher.", "Some polarisation reaches 1 per μm at 7.70 eV, and at 8.08 eV all of them do, a spread of 0.38 eV. By axis, it is first reached at 7.70 eV across c and 8.08 eV along c.", "Up to 15 eV, the mean ε₂, smoothed, has peaks of 3.6 at 11.2 eV and 2.9 at 13.2 eV."]}, "run_times": {"this_property": ["HSE06 single point with band energies (16 atoms, 32 k-points, bands at 1 k-point): 25 s on 16 vCPUs (AMD EPYC).", "r²SCAN single point with independent-particle optics, 2 runs (16 atoms, 108 k-points): 8 s (1 k-point for the optics, 42 empty bands) and 4.4 min (58 empty bands) on 4 vCPUs (AMD EPYC).", "Together these used 25 vCPU-minutes."]}}